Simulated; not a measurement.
{"formula": "Dy2ZnS4", "space_group": "Pnma", "property": "point defect", "of": {"defect": "Zn on S's site", "site": ["S", "8d", 0.1681, 0.5154, 0.2454]}, "method": {"name": "DD-RSH-CAM supercell at one k-point, with the atoms held where r²SCAN left them after a search in PBEsol, and corrected for its size", "program": "VASP 6.6.1, with our DFT code for the band gap and the permittivities, and pydefect 0.10.1 for the correction"}, "notes": ["VASP then ran DD-RSH-CAM on seven of the defect's structures and on the perfect cell, with the atoms held. Those are the states that were stable in r²SCAN or might become so, and the hybrid hasn't tested any other charge. The valence-band top is the perfect cell's highest level, moved by r²SCAN's step from its k-point to the true top, and the gap of 3.9 eV is DD-RSH-CAM's by our DFT code. The 4f electrons of Dy are held in the core, so any band edge, level or trapping that they would bring is left out. DD-RSH-CAM's share of exact exchange falls from 100% at short range to 18% at long range, which is the inverse of the crystal's electronic permittivity, and is half way between at 0.4 Å.", "The remaining notes are on the crystal's structure and ground state.", "Dy is calculated as trivalent, with its 4f electrons held in the core, so their moment and levels are left out. Its PAW file is pslibrary's, regenerated with an added f projector that was set by agreement with VASP.", "The gap in r²SCAN is usually too narrow, but the 4f levels that are left out, above all Pr's and Tb's, can really lie inside a wide gap, and make the real one narrower still."], "caution": "Some of these results are doubtful; see the notes after them.", "values": {"host_band_gap_eV": 3.85, "stable_charges": [4, 2, 0, -1], "further_charges_may_be_stable": true, "transition_levels": [{"charges": "+4/+2", "above_valence_band_eV": 1.76, "below_conduction_band_eV": 2.09}, {"charges": "+2/0", "above_valence_band_eV": 2.92, "below_conduction_band_eV": 0.93}, {"charges": "0/-1", "above_valence_band_eV": 3.62, "below_conduction_band_eV": 0.23}]}, "structure": {"cell": {"a": 13.49, "b": 7.879, "c": 6.301}, "sites": [["Dy", "4a", 0, 0, 0], ["Dy", "4c", 0.2336, 0.25, 0.4939], ["Zn", "4c", 0.4081, 0.25, 0.911], ["S", "4c", 0.069, 0.25, 0.7419], ["S", "4c", 0.4098, 0.25, 0.2731], ["S", "8d", 0.1681, 0.5154, 0.2454]], "relaxed_in": "r²SCAN", "starting_structure": "a calculated one from the Materials Project"}, "ground_state": {"method": "r²SCAN", "program": "our DFT code", "energy_above_hull_meV_per_atom": 19, "magnetic_order_without_4f_moments": "none"}, "notes_on_the_results": {"notes": ["Charges from +4 to −4 were calculated, in a supercell of 56 atoms whose images lie 10.1 Å apart. There, at one mean-value k-point, away from Γ, VASP relaxed 32 defect structures with PBEsol, and then, with r²SCAN, the best at each charge that the defect held. A relaxation stops, often at its first step in the second functional, once it is predicted to gain under 4 meV more in the first or 8 meV in the second, and that gain is counted. One that runs out of steps may have up to 50 meV left. The size correction (after Kumagai and Oba) uses a static permittivity of 12.2 to 14.8 by axis. Of three sites it is on the one that is lowest at a charge of −4, by 0.17 and 0.17 eV in PBEsol. Its other charges were started only there, and on another site its levels may differ.", "As the Fermi level rises through the gap, the defect's charge goes from +4 to +2, then 0, then −1. (+4/+2) lies 1.76 eV above the valence-band top and 2.09 eV below the conduction-band bottom. It takes more than one electron at once (negative U), and there the charge +3 lies 0.46 eV higher. (+2/0) lies 2.92 eV above the valence-band top and 0.93 eV below the conduction-band bottom. It takes more than one electron at once, but there the charge +1 lies 0.05 eV higher, so near that a negative U isn't shown. (0/−1) lies 3.62 eV above the valence-band top and 0.23 eV below the conduction-band bottom.", "Counting from the valence-band top, the study from r²SCAN's energies, in HSE06's gap of 3.3 eV, has (+4/+2) at 1.24 eV; (+2/0) at 2.43 eV; (0/−1) at 3.06 eV. That puts (+4/+2) 2.08 eV, (+2/0) 0.89 eV and (0/−1) 0.26 eV below HSE06's conduction-band bottom.", "At a charge of −1, with one unpaired electron and 69% of the atoms' spin on two Dy and one Zn, it has 1 Zn at 2.50 Å and 3 Dy at 2.80 to 2.94 Å, where S had 1 Zn at 2.36 Å and 3 Dy at 2.76 Å, and lies 0.4 Å off the site. At a charge of 0, it has 3 S at 2.60 to 3.13 Å, 2 Dy at 2.91 to 3.09 Å and 1 Zn at 3.00 Å, where S had 1 Zn at 2.36 Å and 3 Dy at 2.76 Å (of which 1 Dy is now 3.37 Å away and 1 Zn is now 3.65 Å away), and lies 1.9 Å off the site. At a charge of +2, it has 2 S at 2.41 to 2.56 Å and 1 Zn at 2.53 Å, where S had 1 Zn at 2.36 Å and 3 Dy at 2.76 Å (of which 3 Dy are now 3.02 to 4.82 Å away), and lies 1.8 Å off the site. At a charge of +4, it has 4 S at 2.34 to 2.40 Å, where S had 1 Zn at 2.36 Å and 3 Dy at 2.76 Å (of which 3 Dy are now 3.43 to 5.97 Å away and 1 Zn is now 3.33 Å away), and lies 3.2 Å off the site, and 2 Zn atoms have moved 0.6 to 0.7 Å away from the defect's site.", "At a charge of +2, DD-RSH-CAM leaves a force of 0.7 eV/Å, net of any in the perfect cell, on an atom, so that state might gain up to some tenths of an eV by relaxing.", "At a charge of +4 it has moved so far that it is really an interstitial beside a vacancy. Only the nearest neighbours are listed, so longer bonds may be left out.", "The remaining notes are on the crystal's structure and ground state.", "Learned potentials relaxed some other structures of this formula and put them higher, and DFT didn't calculate them, so one may still be lower."], "on_the_method": {"known_error": "This sort of defect wasn't checked systematically, but donors' levels deeper than 0.1 eV were 0.4 eV from measured ones on average, and anion vacancies' 0.2 eV."}}, "run_times": {"this_property": ["Our DFT code, r²SCAN DFPT permittivity and Born charges with their ground state (28 atoms, 24 k-points, 192-point k-mesh for the field's response in a reduced basis): 10 min on 16 vCPUs (Intel Xeon).", "Our DFT code, RPA@r²SCAN dielectric matrix at one q-point with its ground state (28 atoms, 2 k-points, 2,794 empty bands, 100 eV screening cutoff): 3.7 min on 16 vCPUs (AMD EPYC).", "Our DFT code, DD-RSH-CAM single point (28 atoms, 18 k-points): 2.8 min on 32 vCPUs (Intel Xeon).", "Our DFT code, r²SCAN single point (28 atoms, 18 k-points): 33 s on 4 vCPUs (Intel Xeon).", "Our DFT code, HSE06 single point (28 atoms, 18 k-points): 2.7 min on 32 vCPUs (Intel Xeon).", "Our DFT code, r²SCAN single point with band energies (28 atoms, 32 k-points, bands at 4 k-points): 10 s on 16 vCPUs (AMD EPYC).", "Our DFT code, r²SCAN DFPT Γ-point phonons, permittivity and Born charges with their ground state (28 atoms, 24 k-points, 192-point k-mesh for the field's response in a reduced basis): 13 min on 16 vCPUs (AMD EPYC).", "pydefect, finite-size charge corrections, 42 runs: 2 to 4 s each on 4 vCPUs (AMD EPYC), summing to 2.0 min.", "Its runs, timed or not, include those on the perfect crystal, and the semilocal search for the defect's structures."]}}